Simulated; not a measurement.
{"property": "core-level binding energies and their shifts (XPS)", "surface": "α-quartz SiO₂(0001) with 9.7 geminal silanols per nm²", "species": "SiH2 (silylene), adsorbed whole. Its Si is bonded to 1 O of the surface.", "structure_from": "r²SCAN+rVV10 in our DFT code relaxed it, after a search with a learned potential. It's the lowest structure found in which the adsorbate stays whole, and its reactions, which may lead lower, weren't searched for. In that functional it lies at -1.20 eV from the clean slab and the free adsorbate.", "series": ["Core levels after adsorption of SiHx on α-quartz SiO₂(0001) with 9.7 geminal silanols per nm², changing the number of H", "Core levels after adsorption of SiH2 on hydroxylated SiO₂, changing its form and face"], "slab": "The slab was cut from the bulk crystal, with five planes of Si. Its lowest layers are held at the bulk's places, and their cut bonds are capped with OH. Its top was annealed with the learned potential PET-MAD-S 1.6, and r²SCAN+rVV10 then chose among several forms. Here its cell has 36 Si, 84 O and 30 H in all, on 1.44 nm², which makes 0.70 of the added species per nm².", "definition": "A binding energy is the energy that takes one electron out of that atom's core shell, with the other electrons relaxed and the nuclei held, as in the main line of an X-ray photoelectron spectrum (XPS). It counts from the clean face's vacuum level, with the substrate's own lines held where they are on the clean face, as spectra are aligned in practice. A measured spectrum counts from the sample's Fermi level, and so lies several eV lower, so it's the distances between the lines here, the substrate's included, that compare with one. A shift is this line less the other, so that a positive one is a higher binding energy. Its initial-state part is the change in the depth of the shell's Kohn–Sham level without a hole, and its final-state part is the rest, which is negative where the hole is better screened. Satellites, multiplets and vibrations are left out.", "method": "Plane-wave PAW DFT in VASP 6.6.1, in r²SCAN, HSE06 and PBEsol, all on that one structure, with a cutoff of 450 eV, real-space projectors, Gaussian smearing of 0.05 eV, the Γ point, and the Coulomb kernel cut off across the vacuum. The PAW files are Si_GW, O and H. Each energy is the difference of two self-consistent total energies, with and without the hole (ΔSCF). The hole is spherical and has no spin, and the rest of the core is frozen. The runs have no spin. The electron leaves the slab. Our own classical correction turns the thin slab, with a hole in every cell, into a thick solid with one hole. It treats the hole as a charge in a layered dielectric (after Komsa and Pasquarello, Phys. Rev. Lett. 110, 095505, 2013), whose permittivity is the slab's own answer to a field in r²SCAN. With a hole the bands' fillings are held, with few or no empty bands, so VASP's warnings of too few bands and of their order are expected. The energy is minimised until a step gains under 3 meV, or for at most 16 steps (twice, if those still gain over 30), in PBEsol from the ground state's orbitals, and then in each other functional from the last one's. That aims at the state which grows out of the ground state, though where the hole pulls an empty level down, electrons can drift into it. Charges are Bader's, from critic2, and count the hole's own. They're only a rough guide to a shift, since a hole makes its atom's basin swell, and the border between two atoms of one element moves easily. So a species' gain of Bader electrons overstates what the hole draws from the slab, most of all where its atom is bonded to the surface. A bond here is a distance within about 0.4 Å of the sum of two covalent radii.", "scale": "The calculation gives only differences, so each functional is made to match one measured line of each element, which no shift depends on: Si 2p3/2 at 107.1 eV in SiH4 gas (our estimate from the 107.3 eV that Ozaki et al., 2016 give for Si 2p, which we take for the doublet's centre); O 1s at 539.9 eV in H2O gas (as given by Ozaki et al., 2016).", "known_errors": "Our lab check was on OH, water and small molecules on oxides, half of them on TiO₂. r²SCAN missed 14 measured shifts between two lines of one element in one sample by 0.30 eV on average, or 11% of their mean size (HSE06 by 0.31 eV and PBEsol by 0.29 eV), and by 1.1 at most, and had the right sign in 14 of the 14 of 0.2 eV or more. It missed 4 distances between lines of unlike elements by 0.34 eV on average, or 0.16% (HSE06 by 0.26 eV and PBEsol by 0.53 eV), and by 0.5 at most. That met our own marks. It had no case like this one, with such a species on this sort of substrate, so these values' errors may be larger. On the molecules by which we chose the PAW files, r²SCAN's shifts differed on average from those of all-electron PySCF, whose whole core relaxes, by 0.18 eV for Si (7%; 6 molecules; 0.11 eV in the final-state part alone) and 0.03 eV for O (2%; 8 molecules; 0.05 eV in the final-state part alone). In tests on a few insulators and semiconductors, a line moved by 0.03 eV on average and 0.16 at most with the holes twice as far apart, at the same coverage (21 holes, in PBEsol); by 0.03 eV on average and 0.10 at most with a thicker slab (9 holes, in PBEsol); by 0.01 eV on average and 0.08 at most with a finer k-mesh (15 holes, in PBEsol); by 0.03 eV on average and 0.13 at most with a cutoff of 600 eV and exact projectors (9 holes, in r²SCAN). Between our thin slabs of one compound, the distance of the substrate's own lines from each other varies by up to about 0.4 eV (0.7 in SrTiO₃). No shift of a surface species from a free molecule was checked against measurements, and such a one also has the error of the face's vacuum level. The lines are for this coverage, and include the field of the species in the other cells. In three PBEsol tests outside metals, a quarter of the coverage moved a line by 0.14 to 0.37 eV, or 14 to 27% of the species' change to the vacuum level. A line also depends on its structure: bonds 0.02 Å shorter moved one molecule's Hf 4f by 0.22 eV.", "substrate": {"about": "Its own lines are of a hole on one atom near the clean slab's middle, which is only 5 Å under its outermost atoms, moved by their initial-state shifts to the mean of that element's atoms there.", "binding_energy_eV": {"Si 2p3/2": {"r²SCAN": 108.69, "HSE06": 108.74, "PBEsol": 108.44}, "O 1s": {"r²SCAN": 538.0, "HSE06": 537.98, "PBEsol": 537.98}}, "electronic_permittivity_in_the_slab's_middle_in_r²SCAN": 2.4, "change_of_the_vacuum_level_from_the_clean_face's_in_r²SCAN_eV": 0.27}, "lines": [{"line": "Si 2p3/2", "atom": "Si1", "which_is": "Si in SiH2, bonded to 2 H, and to O of the surface", "atoms_like_it_with_itself": 1, "bond_lengths_ang": {"H": [1.5, 1.51], "surface O": [1.93]}, "height_over_the_clean_face's_outermost_heavy_atom_ang": 1.5, "binding_energy_eV": {"r²SCAN": 105.7, "HSE06": 105.75, "PBEsol": 105.75}, "shifts": [{"from": "the substrate's own line", "eV": {"r²SCAN": -2.99, "HSE06": -2.99, "PBEsol": -2.69}, "initial-state_part_in_r²SCAN_eV": -2.7, "final-state_part_in_r²SCAN_eV": -0.29}, {"from": "free SiH2's Si bonded to 2 H", "eV": {"r²SCAN": -2.59, "HSE06": -2.56, "PBEsol": -2.67}, "initial-state_part_in_r²SCAN_eV": -0.96, "final-state_part_in_r²SCAN_eV": -1.63}], "in_r²SCAN": {"bader_charge_without_and_with_the_hole_e": [1.49, 1.24], "species'_gain_of_bader_electrons_with_the_hole": 0.35, "correction_for_the_hole's_images_already_included_eV": 2.53}}, {"line": "O 1s", "atom": "O2", "which_is": "surface O bonded to H and Si, and to Si of the species", "atoms_like_it_with_itself": 1, "bond_lengths_ang": {"H": [1.02], "Si": [1.66], "species Si": [1.93]}, "hydrogen_bonds": ["donated to O, 1.56 Å from the H"], "height_over_the_clean_face's_outermost_heavy_atom_ang": -0.1, "binding_energy_eV": {"r²SCAN": 539.1, "HSE06": 539.05, "PBEsol": 539.04}, "shifts": [{"from": "the substrate's own line", "eV": {"r²SCAN": 1.09, "HSE06": 1.07, "PBEsol": 1.06}, "initial-state_part_in_r²SCAN_eV": 1.1, "final-state_part_in_r²SCAN_eV": -0.01}], "in_r²SCAN": {"bader_charge_without_and_with_the_hole_e": [-1.58, -0.95], "correction_for_the_hole's_images_already_included_eV": 2.38}}], "agreement_of_the_functionals": {"shifts_whose_sign_they_agree_on": 3, "shifts_whose_sign_they_disagree_on": 0, "their_mean_span": "0.15 eV, or 7% of the shifts' mean size"}, "clean_face's_top_atoms'_binding_energies_in_r²SCAN_eV": ["O bonded to H and Si, 0.3 Å deep: 538.32", "Si bonded to 4 O, 1.0 Å deep: 108.69", "O bonded to 2 Si, 1.5 Å deep: 538.17", "O bonded to 2 Si, 2.3 Å deep: 538.12", "Si bonded to 4 O, 2.8 Å deep: 108.73"], "structure": {"about": "In Å, with z along the outward normal. The atoms with lines are numbered, and the rest of the species and the slab's nearest atoms follow.", "cell_ang": [[12.878, 0.0, 0.0], [-6.439, 11.153, 0.0], [0.0, 0.0, 22.0]], "atoms": ["Si1 0.00 0.00 0.00", "O2 -1.06 -0.17 -1.60", "H -1.00 -0.73 0.86", "H -0.51 1.40 0.23", "H -1.29 -1.15 -1.75", "Si -1.50 1.14 -2.53", "H 1.90 0.15 -0.85", "O -1.41 -2.70 -1.66", "O -0.14 1.87 -2.98", "O -2.43 2.12 -1.64", "O -2.27 0.69 -3.86", "H -2.35 -2.96 -1.60", "O 2.70 0.48 -1.42", "H -3.38 1.89 -1.59", "O -3.76 -1.21 -3.02", "H -1.95 3.78 -1.61", "O 0.83 -2.81 -3.01", "Si -3.34 -0.41 -4.35"]}, "run_times": ["the ground state of a slab in VASP, in PBEsol and then r²SCAN and then HSE06, with its answer to a field (150 atoms): 1,268 s on 16 vCPUs (AMD EPYC).", "a core hole of a slab in VASP, in PBEsol and then r²SCAN and then HSE06, 2 runs (150 atoms): 795 to 1,178 s each on 16 vCPUs (AMD EPYC, Intel Xeon)."]}